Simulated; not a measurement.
{"formula": "SrPdIn2", "space_group": "Cmcm", "property": "surface energy and work function", "of": {"face": "(0 0 1)", "termination": "In, with SrPd at 1.55 Å beneath it as cut"}, "method": {"name": "r²SCAN on a slab", "program": "dft", "known_error": "In our r²SCAN tests, work functions were 0.2 eV too low on average and up to 0.7 (37 faces of 16 crystals), and five elements' mean surface energies within 21% of measurement; compounds' are untested."}, "notes": ["The surface stress is rough: in our test on one face of a metal, it went from 0.8 to 1.9 N/m with the mesh and the thickness.", "The slab is bare and stoichiometric. A learned potential (PET-OMat) chose its cut and starting positions, from which r²SCAN relaxed it. A reconstruction may have been missed, and no other thickness was tried."], "values": {"surface_energy_J_per_m2": 1.0, "work_function_eV": 4.01, "tensile_surface_stress_averaged_over_directions_N_per_m": 0.4, "outer_atoms_move_out_from_slab_middle_A": {"In": -0.07}}, "structure": {"cell": {"a": 4.53, "b": 11.004, "c": 7.934}, "sites": [["Sr", "4c", 0, 0.0592, 0.25], ["Pd", "4c", 0, 0.78, 0.25], ["In", "8f", 0, 0.3461, 0.0548]], "relaxed_in": "r²SCAN", "starting_structure": "a calculated one from the Materials Project", "slab": {"atoms": 16, "thickness_A": 15.9, "surface_cell": {"a": 4.53, "b": 5.95, "gamma": 67.6}}}, "ground_state": {"method": "r²SCAN", "program": "dft", "energy_above_hull_meV_per_atom": 0, "magnetic_order": "none"}, "notes_on_the_results": {"notes": ["The cut breaks 16.0 Sr–In (3.47 Å), 12.0 In–In (3.22 to 3.50 Å) and 8.0 Pd–In (2.79 Å) bonds per nm², for the two new faces together.", "Another cut of this face gives 1.0 J/m², as the mean of its two sides.", "Another cut of this face gives 0.98 J/m², as the mean of its two sides."]}, "run_times": {"this_property": ["The learned potential PET-OMat, first guess at the structure, which DFT may not use (8 atoms): 8 s on 4 vCPUs (AMD EPYC).", "The learned potential PET-OMat, screening and relaxations of candidate slabs, 3 runs (at most 112 atoms): from 22 s (1 face) to 2.2 min (14 faces) on 16 vCPUs, summing to 3.0 min.", "r²SCAN relaxation in a fixed cell, 5 runs (cell with vacuum): from 19 s (16 atoms, 64 k-points, 4 steps) to 86 s (32 atoms, 32 k-points, 4 steps) on 16 vCPUs (AMD EPYC), summing to 4.2 min.", "r²SCAN single point, 9 runs: from 12 s (8 atoms, 1,008 k-points) to 89 s (32 atoms, 60 k-points, cell with vacuum) on 16 vCPUs (AMD EPYC), summing to 5.9 min.", "Together these used 3.5 vCPU-hours.", "These runs were for 5 cuts of its faces together."]}}